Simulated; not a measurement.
{"formula": "Mg4ZnIn7", "space_group": "P-3m1", "property": "relaxed structure and formation energy", "method": {"name": "r²SCAN", "program": "dft", "known_error": "On alloys and other crystals with few anions or none in our tests, it missed measured formation enthalpies by 0.05 eV per atom and volumes by 1.5% on average. Its competing phases and elements may have used any of our builds. Put on one zero, their energies agreed within 0.13 meV per atom in nine of ten, but about one magnetic run in fifty ended in another state."}, "notes": ["A learned potential took the relaxation's first steps, and DFT finished it. No distortion of lower symmetry was looked for, except any that an order of spins or orbitals brings, so the crystal may be unstable against one.", "The hull is built from a list of measured and predicted phases of these elements, in the same method. Most of those were relaxed by a learned potential and then loosely by DFT, which in a few left the potential's cell as it was.", "The states at the Fermi level are averaged over about 0.1 eV.", "A label such as Mg1 counts that element's sites, in the structure's order.", "The formation energy is relative to hcp Mg, hcp Zn and tetragonal In.", "Our list of phases has no other structure of this formula, so none was compared."], "values": {"formation_energy_eV_per_atom": -0.051, "energy_above_hull_meV_per_atom": 62, "cohesive_energy_eV_per_atom": 2.14, "band_gap_eV": 0.0, "states_at_fermi_level_per_eV_per_atom": 0.34, "unenhanced_sommerfeld_coefficient_mJ_per_K2_per_mol_of_atoms": 0.8, "density_g_per_cm3": 5.76, "volume_Å3_per_atom": 23.21, "magnetic_order": "none", "dimensions_of_bonding": 3, "is_polar": false, "nearest_neighbours_Å": {"Zn–In": 2.86, "Mg–In": 3.05}, "neighbours": {"Mg1 and Mg2": "6 In at 3.05 to 3.08 Å and 6 Mg at 3.39 Å [cuboctahedron]", "Zn": "6 In at 2.86 Å", "In1": "6 Mg at 3.05 Å and 6 In at 3.39 Å [cuboctahedron]", "In2 and In3": "3 Mg at 3.08 Å and 9 In at 3.14 to 3.39 Å [cuboctahedron]", "In4": "3 Zn at 2.86 Å, 3 Mg at 3.08 Å and 6 In at 3.39 Å [cuboctahedron]"}, "shortest_distances_of_other_pairs_Å": {"Zn–Zn": 3.39}, "lowest_mixture_of_other_formulas": [{"formula": "Mg2In5", "space_group": "P4/mbm", "share_of_atoms": 0.583, "formation_energy_eV_per_atom": -0.096, "structure_is_by_analogy": true}, {"formula": "Mg3In4", "space_group": "Cmmm", "share_of_atoms": 0.292, "formation_energy_eV_per_atom": -0.123, "structure_is_by_analogy": true}, {"formula": "MgZn2", "space_group": "P6_3/mmc", "share_of_atoms": 0.125, "formation_energy_eV_per_atom": -0.165, "structure_is_from": "the Materials Project"}], "energy_above_that_mixture_meV_per_atom": 62}, "structure": {"cell": {"a": 3.387, "c": 28.048}, "sites": [["Mg", "2d", "1/3", "2/3", 0.1591], ["Mg", "2d", "1/3", "2/3", 0.4164], ["Zn", "1a", 0, 0, 0], ["In", "1b", 0, 0, 0.5], ["In", "2c", 0, 0, 0.2439], ["In", "2d", "1/3", "2/3", 0.6685], ["In", "2d", "1/3", "2/3", 0.9256]], "relaxed_in": "r²SCAN", "before_relaxation": {"source": "a calculated one from the Alexandria database", "space_group": "P-3m1", "cell": {"a": 3.412, "c": 28.601}, "sites": [["Mg", "2d", "1/3", "2/3", 0.1573], ["Mg", "2d", "1/3", "2/3", 0.4145], ["Zn", "1a", 0, 0, 0], ["In", "1b", 0, 0, 0.5], ["In", "2c", 0, 0, 0.2421], ["In", "2d", "1/3", "2/3", 0.6699], ["In", "2d", "1/3", "2/3", 0.9265]]}}, "notes_on_the_results": {"notes": ["No moments survive from a start with parallel spins."]}, "run_times": {"relaxation_and_ground_state": ["The learned potential PET-MAD, first guess at the structure, which DFT may not use (12 atoms): 10 s on 4 vCPUs (AMD EPYC).", "r²SCAN single point, 3 runs (12 atoms): from 8 s (144 k-points, light settings) to 14 s (144 k-points, spin-polarised, light settings) on 4 vCPUs (AMD EPYC), summing to 34 s.", "r²SCAN single point (12 atoms, 441 k-points): 7 s on 16 vCPUs (AMD EPYC).", "r²SCAN relaxation (12 atoms, 144 k-points, 9 steps): 13 s on 16 vCPUs (AMD EPYC).", "r²SCAN single point with band energies (12 atoms, 225 k-points, bands at 107 k-points): 12 s on 16 vCPUs (AMD EPYC).", "Together these used 11 vCPU-minutes."]}}